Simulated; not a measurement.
{"formula": "TaVGe", "space_group": "P4/nmm", "property": "phonon-limited electrical resistivity", "method": {"name": "An attempt at harmonic phonons and their coupling to each spin's electrons by linear response in PBEsol, without spin–orbit coupling", "program": "dft", "known_error": "It leaves out magnons and disorder of the spins, and in our tests it gave 0.24 to 0.79 times the measured resistivities of seven magnets that are ordered at 300 K, and Fe's current a polarisation of 21%, against 77% measured in a film (arXiv:2412.20531)."}, "notes": ["It's in PBEsol since we don't run r²SCAN's linear response on magnets."], "caution": "The crystal's structure or ground state is in some doubt; see the notes after the results.", "structure": {"origin_choice": 2, "cell": {"a": 3.587, "c": 7.069}, "sites": [["Ta", "2c", 0.25, 0.25, 0.3632], ["V", "2a", 0.75, 0.25, 0], ["Ge", "2c", 0.25, 0.25, 0.7425]], "relaxed_in": "r²SCAN", "starting_structure": "a calculated one from the Open Quantum Materials Database"}, "values": {"resistivity_300K_microohm_cm": null}, "ground_state": {"method": "r²SCAN", "program": "dft", "energy_above_hull_meV_per_atom": 43, "magnetic_order": "antiferromagnetic", "kind_of_order_is_decided_in_this_method": false}, "notes_on_the_results": {"notes": ["No value is given. PBEsol loses its moments, so the response would be of another state than the ground state's. Either state may be the real one.", "The remaining notes are on the crystal's structure and ground state.", "The crystal lies 43 meV per atom above another structure of this formula, one built by analogy with a form of TaFeGe, in space group Pnma.", "The magnetic order is undecided, since the lowest states are too close to rank with confidence. Only some starts reach its moments, and DFT often gives such a metal moments that the real one lacks, so this one's may not be real."]}, "run_times": {"this_property": ["PBEsol single point, 3 runs (6 atoms): from 14 s (100 k-points, spin-polarised) to 20 s (968 k-points, spin-polarised) on 4 vCPUs (Intel Xeon), summing to 48 s.", "PBEsol relaxation (6 atoms, 432 k-points, 6 steps): 11 s on 4 vCPUs (Intel Xeon).", "Together these used 3.9 vCPU-minutes."]}}